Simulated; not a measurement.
{"formula": "LaPtSnSi", "space_group": "P2_1/m", "property": "Mössbauer parameters", "of": {"nucleus": "119Sn"}, "method": {"name": "r²SCAN", "program": "dft", "known_error": "In our tests its isomer shifts missed 27 measured ones by 0.12 mm/s on average, and its splittings were typically a quarter off, and too large for tin(II)."}, "notes": ["The parameters are for atoms at rest. Velocities are for the γ ray of 23.87 keV. The splitting has the sign of eQVzz, for the excited level's tabulated quadrupole moment Q of −132 mb (Stone, IAEA, INDC(NDS)-0833, 2021).", "The isomer shift is against CaSnO₃ or SnO₂, from the density at the nucleus by a straight line that is fitted to the measured shifts of 27 sites. How well it ranks similar crystals hasn't been tested.", "Spin–orbit coupling is left out, which can move the gradients at and beside Pt and Sn. In our tests it moved some heavy elements' by next to nothing, and Bi's in Bi₂Se₃ by over half."], "structure": {"cell": {"a": 4.425, "b": 4.469, "c": 9.352, "beta": 102.54}, "sites": [["La", "2e", 0.1355, 0.25, 0.2411], ["Pt", "2e", 0.3068, 0.25, 0.6154], ["Sn", "2e", 0.41, 0.25, 0.9097], ["Si", "2e", 0.7537, 0.25, 0.4986]], "relaxed_in": "r²SCAN", "starting_structure": "a guess, made by putting other elements into another crystal's structure, and relaxing or resizing it with learned potentials"}, "values": {"sites": {"Sn": {"isomer_shift_mm_per_s": 1.92, "quadrupole_splitting_mm_per_s": 0.79, "Vzz_1e21_V_per_m2": -9.11, "asymmetry": 0.53, "Vzz_axis": "at 51° to its shortest bond (to Pt)"}}}, "ground_state": {"method": "r²SCAN", "program": "dft", "energy_above_hull_meV_per_atom": 0, "magnetic_order": "none"}, "notes_on_the_results": {"notes": ["By Löwdin's projections, Sn's valence shell holds 1.37 s and 2.88 p electrons, of which the p orbital along the axis of Vzz holds 1.07 electrons, and the two across it 0.90 each on average. These counts move charge from anions to cations, so they compare only between sites with like neighbours, and to about 0.03 electron. In our tests an imbalance of under 0.2 electron followed the gradient poorly. In a few test crystals an s electron was worth about +3.6 mm/s of shift, and a p electron −0.4."]}, "run_times": {"this_property": ["r²SCAN single point with electric field gradients, 2 runs (8 atoms): 17 s (1,050 k-points) and 36 s (2,310 k-points) on 16 vCPUs (AMD EPYC).", "r²SCAN single point (8 atoms, 504 k-points): 15 s on 16 vCPUs (AMD EPYC).", "Together these used 18 vCPU-minutes."]}}